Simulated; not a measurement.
{"formula": "MoP2O7", "space_group": "C2", "property": "altermagnetism and spin splitting", "method": {"name": "r²SCAN+U (U = 2.7 eV on Mo)", "program": "dft", "known_error": "Its classing of a given order agreed with a second analysis for all 137 antiferromagnets in our tests, so it is as sure as the calculated order and structure."}, "notes": ["In the calculated order, spins are opposed in all of the Mo–Mo pairs at 4.60 Å and in none at 5.23 Å. The real crystal's pattern can be another.", "The remaining notes are on the crystal's structure and ground state.", "The gap in r²SCAN+U may be too narrow, but a U on Mo or W can also open a gap in a crystal that is really a metal.", "r²SCAN+U can choose the wrong magnetic order, or give one to a crystal that really has none."], "structure": {"cell": {"a": 6.612, "b": 8.116, "c": 4.6, "beta": 101.83}, "sites": [["Mo", "2a", 0, 0, 0], ["P", "4c", 0.1996, 0.3441, 0.416], ["O", "2b", 0, 0.4267, 0.5], ["O", "4c", 0.1398, 0.1775, 0.2783], ["O", "4c", 0.1414, 0.8256, 0.2976], ["O", "4c", 0.2407, 0.9642, 0.8078]], "relaxed_in": "r²SCAN+U (U = 2.7 eV on Mo)", "starting_structure": "a calculated one from the Materials Project"}, "values": {"is_altermagnet": false, "largest_spin_moment_within_a_sphere_μB": 1.13}, "ground_state": {"method": "r²SCAN+U", "program": "dft", "energy_above_hull_meV_per_atom": 20, "magnetic_order": "antiferromagnetic"}, "notes_on_the_results": {"notes": ["It isn't an altermagnet, since a translation takes one spin's atoms to the other's, which makes the two spins' bands the same at every k-point. None of the orders that were searched is one.", "The remaining notes are on the crystal's structure and ground state.", "The crystal lies 20 meV per atom above another structure of this formula, one from the Materials Project in space group P2_1."]}}